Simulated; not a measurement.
{"what": "the O 1s XPS line, atom by atom", "series": ["the O 1s line in this stack, by the atom's bonds and depth, with typical atoms of the commonest and the most unlike bondings", "the core lines of amorphous Al₂O₃ on amorphous InGaZnO₄ and of stacks made from the same glass, by the channel's share of In among In and Ga", "the O 1s line of O in each bonding at an interface, from that of the amorphous InGaZnO₄ there, by the stack", "the O 1s line of O in each bonding at an interface, from that of the amorphous Al₂O₃ there, by the stack"], "stack": "amorphous Al₂O₃ on amorphous InGaZnO₄", "model": "The clean cell has 270 atoms and is 11.0 × 11.0 Å in the plane. It repeats 14 Å of amorphous InGaZnO₄ and 11 Å of amorphous Al₂O₃, with no vacuum. The periodic stack has 14 Å of amorphous InGaZnO₄ and 11 Å of amorphous Al₂O₃, with two abrupt interfaces and no hydrogen. Both glasses were melted and quenched together, with walls to keep their cations from mixing, on the learned potential NEP89, and then annealed on the learned potential PET-MAD, while a restraint kept the layers from polarising along the normal. This one was chosen from 8 that r²SCAN relaxed, by their energies, gaps, built-in fields and odd coordinations. r²SCAN aged it by keeping whichever of 630 local disturbances lowered it, and relaxed its atoms and its period at a fixed area. The disorder of so small a cell leaves a built-in field of about 0.4 V/nm in the amorphous InGaZnO₄, in r²SCAN. It is one model of many possible local structures.", "method": "XPS binding energies by ΔSCF in VASP 6.6.1, with plane waves to 420 eV and PAW potentials, in the screened hybrid HSE06, the meta-GGA r²SCAN and the GGA PBEsol, each self-consistent. A binding energy is the total energy with one core electron taken from one atom, less the ground state's, with the atoms held. The valence electrons relax about the hole. The hole is spherical and has no spin, and the other core electrons are frozen, so there are no multiplets, spin–orbit splittings, satellites or widths. The structures were relaxed beforehand in our DFT code's HSE06. The runs have the one k-point (¼, ¼, ¼). The electron leaves the cell, and the hole's periodic images are removed by this study's own solution of Komsa and Pasquarello's model, with the layers' calculated optical permittivities. That leaves a lone hole at its nearest interface, with the thick layer on each side going on for ever, and with any layer of under 8.5 Å between them as it is. No layer has free carriers. The PAW files are Al_GW, Ga_d, In_d, O and Zn. VASP's warning from BRMIX comes once, as a charged cell's run starts from neutral atoms' densities, and is harmless there. Where mixing didn't settle, a run went on by direct minimisation, and any error from FEXCP is that first try's.", "known_errors": "Against measurements, this study's HSE06 values (r²SCAN's at metals) were off on average by 0.32 eV (28.4%) in 55 shifts of atoms at interfaces or defects (with the right sign in 50 of the 51 of 0.3 eV or more), 0.33 eV (12.1%) in 16 shifts between layers (with the right sign in 16 of the 16 of 0.3 eV or more) and 0.42 eV (42% of a typical shift of 1 eV) in 38 lines counted from another element's or from a metal's Fermi level. Our marks are 25% with nine right signs in ten for each of the first two groups, and 0.5 eV for the third. By those, the first misses. Without GeO₂'s values, whose miss led us to change Ge's PAW file, the first group was 0.29 eV (26.6%) off, and the first misses. 49 more measured values have no calculated one. A measured peak's assignment to a bonding is itself often inferred, and some were measured on another shell, as Ga's and Ge's 3d. Of the shifts in the first two groups, O's 12 were 0.50 eV (32.1%) off. As a test of the frozen core, HSE06's shifts between gas molecules were set against all-electron ΔSCF in PySCF: O 1s was, on average over 15 shifts, 0.02 eV (1%) off. In r²SCAN, a cell of twice the area moved six shifts in three clean stacks by up to 0.04 eV (4% of a shift of 1 eV), and a 4 × 4 mesh of k-points by up to 0.01. A shift between two layers includes this model's interface dipole. Its error can only be judged from the band offsets, which have the functional's own error too. In our DFT code's HSE06 its barrier for holes from amorphous InGaZnO₄ into amorphous Al₂O₃, as a mean over its interfaces, is 1.21 eV (127%) under one laboratory's measurement, and has the opposite sign, so which side's band edge is the higher is probably wrong here.", "conventions": "A shift is positive where the binding energy is higher, and counts from a layer's mean line in the clean stack: O 1s from that of the amorphous InGaZnO₄ and O 1s from that of the amorphous Al₂O₃. A mean line is that of the layer's regular inner atoms, with their mean initial state and the mean screening of up to three of them. A shift's initial-state part is that of the core's Kohn–Sham level in the ground state, and its final-state part is the rest, which comes from how the hole is screened. Where both layers have an element, each atom's shift counts from the layer in which it lies. No shift between the two layers is given, since this model's interface dipole is probably far from a real stack's. Each binding energy is calculated as a difference from the same line in a gas, and put on an absolute scale by the measured O 1s at 539.9 eV in H₂O (as given in Huang, J. Chem. Theory Comput., 20, 7990, 2024). A shift uses no measured value. The valence edge of amorphous InGaZnO₄ is its bulk's, at the layer's middle in the clean stack, in each functional's own bands, and a crystal's includes spin–orbit coupling. Its distance from this cell's last filled level is our DFT code's, with r²SCAN's for PBEsol. A measurement from the Fermi level is higher by that level's height over the edge. An IAO charge is an atom's charge in our DFT code's intrinsic atomic orbitals, in HSE06, without the hole. Atoms keep their numbers in the clean stack. A depth counts from the plane that divides two layers, which an interface's own atoms can lie on either side of. Interface 1 is amorphous InGaZnO₄ under amorphous Al₂O₃. Interface 2 is amorphous InGaZnO₄ over amorphous Al₂O₃.", "mean_lines": [{"line": "O 1s", "layer": "amorphous InGaZnO₄", "inner_atoms": 45, "of_which_a_hole_counts_in_the_mean": 3, "shift_eV": "the zero", "O 1s binding energy from the valence edge of amorphous InGaZnO₄, eV": {"HSE06": 527.74, "r²SCAN": 528.57, "PBEsol": 528.93}, "standard_deviation_of_their_initial_state_shifts_in_PBEsol_eV": 0.34, "slope_of_the_layer's_initial_state_shifts_along_z_in_PBEsol_eV_per_nm": -0.08, "part of the line that is screening by the other layers, in the continuum model, eV": 0.02}, {"line": "O 1s", "layer": "amorphous Al₂O₃", "inner_atoms": 40, "of_which_a_hole_counts_in_the_mean": 3, "shift_eV": "the zero", "standard_deviation_of_their_initial_state_shifts_in_PBEsol_eV": 0.42, "slope_of_the_layer's_initial_state_shifts_along_z_in_PBEsol_eV_per_nm": 0.22, "part of the line that is screening by the other layers, in the continuum model, eV": -0.05}], "atoms_with_a_hole": [{"atom": "O140", "place": "7.0 Å into the amorphous InGaZnO₄ from interface 1", "bonds_angstrom": {"Zn60": 2.028, "Zn57": 2.08, "In30": 2.106, "In23": 2.143}, "iao_charge": -1.05, "O 1s shift, eV": {"HSE06": -0.35, "r²SCAN": -0.34, "PBEsol": -0.3}, "parts_of_PBEsol's_shift_eV": {"initial_state": -0.25, "final_state": -0.05}}, {"atom": "O263", "place": "6.9 Å into the amorphous InGaZnO₄ from interface 1", "bonds_angstrom": {"Ga10": 1.918, "Zn60": 2.102, "In24": 2.146, "In29": 2.291}, "iao_charge": -0.92, "O 1s shift, eV": {"HSE06": -0.06, "r²SCAN": -0.06, "PBEsol": -0.08}, "parts_of_PBEsol's_shift_eV": {"initial_state": -0.08, "final_state": 0.0}}, {"atom": "O248", "place": "6.6 Å into the amorphous InGaZnO₄ from interface 1", "bonds_angstrom": {"Ga1": 1.878, "Zn41": 2.038, "Zn54": 2.06, "In24": 2.323}, "iao_charge": -1.03, "O 1s shift, eV": {"HSE06": 0.48, "r²SCAN": 0.47, "PBEsol": 0.46}, "parts_of_PBEsol's_shift_eV": {"initial_state": 0.42, "final_state": 0.04}}, {"atom": "O224", "place": "4.9 Å into the amorphous InGaZnO₄ from interface 1", "bonds_angstrom": {"Ga6": 1.828, "Zn50": 2.043, "In38": 2.094}, "bond_angles_degrees": [108, 117, 122], "iao_charge": -0.96, "O 1s shift, eV": {"HSE06": -0.45, "r²SCAN": -0.44, "PBEsol": -0.38}, "parts_of_PBEsol's_shift_eV": {"initial_state": -0.48, "final_state": 0.1}}, {"atom": "O130", "place": "1.9 Å into the amorphous InGaZnO₄ from interface 1", "bonds_angstrom": {"Al149": 1.815, "In31": 2.015, "In40": 2.154}, "bond_angles_degrees": [98, 113, 138], "iao_charge": -0.87, "O 1s shift, eV": {"HSE06": -1.1, "r²SCAN": -1.07, "PBEsol": -1.03}, "parts_of_PBEsol's_shift_eV": {"initial_state": -1.48, "final_state": 0.45}}, {"atom": "O246", "place": "1.7 Å into the amorphous InGaZnO₄ from interface 1", "bonds_angstrom": {"Ga18": 1.814, "Zn47": 1.883, "In40": 2.163}, "bond_angles_degrees": [92, 125, 131], "iao_charge": -0.97, "O 1s shift, eV": {"HSE06": -0.69, "r²SCAN": -0.64, "PBEsol": -0.56}, "parts_of_PBEsol's_shift_eV": {"initial_state": -0.89, "final_state": 0.33}}, {"atom": "O84", "place": "1.0 Å into the amorphous InGaZnO₄ from interface 1", "bonds_angstrom": {"Ga14": 1.833, "Ga7": 1.909, "Zn59": 2.076}, "bond_angles_degrees": [97, 118, 134], "iao_charge": -0.89, "O 1s shift, eV": {"HSE06": 0.4, "r²SCAN": 0.4, "PBEsol": 0.39}, "parts_of_PBEsol's_shift_eV": {"initial_state": 0.04, "final_state": 0.35}}, {"atom": "O105", "place": "0.5 Å into the amorphous InGaZnO₄ from interface 1", "bonds_angstrom": {"Al169": 1.7, "Al149": 1.748, "In40": 2.147}, "bond_angles_degrees": [100, 128, 132], "iao_charge": -0.9, "O 1s shift, eV": {"HSE06": -0.15, "r²SCAN": -0.1, "PBEsol": -0.12}, "parts_of_PBEsol's_shift_eV": {"initial_state": -1.18, "final_state": 1.06}}, {"atom": "O83", "place": "0.3 Å into the amorphous InGaZnO₄ from interface 1", "bonds_angstrom": {"Al168": 1.817, "Ga8": 1.84, "Ga12": 1.894}, "bond_angles_degrees": [93, 131, 134], "iao_charge": -0.82, "O 1s shift, eV": {"HSE06": 0.02, "r²SCAN": 0.05, "PBEsol": 0.04}, "parts_of_PBEsol's_shift_eV": {"initial_state": -0.85, "final_state": 0.89}}, {"atom": "O134", "place": "0.6 Å into the amorphous Al₂O₃ from interface 1", "bonds_angstrom": {"Al149": 1.807, "Al171": 1.876, "Al179": 1.879}, "bond_angles_degrees": [105, 127, 127], "iao_charge": -0.89, "O 1s shift, eV": {"HSE06": -0.27, "r²SCAN": -0.27, "PBEsol": -0.3}, "parts_of_PBEsol's_shift_eV": {"initial_state": -0.01, "final_state": -0.29}}, {"atom": "O259", "place": "0.9 Å into the amorphous Al₂O₃ from interface 1", "bonds_angstrom": {"Al168": 1.764, "Al180": 1.818, "Ga12": 1.961}, "bond_angles_degrees": [93, 100, 144], "iao_charge": -0.88, "O 1s shift, eV": {"HSE06": -0.55, "r²SCAN": -0.57, "PBEsol": -0.57}, "parts_of_PBEsol's_shift_eV": {"initial_state": -0.24, "final_state": -0.33}}, {"atom": "O217", "place": "5.3 Å into the amorphous Al₂O₃ from interface 2", "bonds_angstrom": {"Al174": 1.782, "Al151": 1.807, "Al161": 1.828}, "bond_angles_degrees": [107, 114, 139], "iao_charge": -0.89, "O 1s shift, eV": {"HSE06": 0.07, "r²SCAN": 0.06, "PBEsol": 0.06}, "parts_of_PBEsol's_shift_eV": {"initial_state": -0.02, "final_state": 0.08}}, {"atom": "O111", "place": "4.8 Å into the amorphous Al₂O₃ from interface 2", "bonds_angstrom": {"Al190": 1.813, "Al141": 1.836, "Al142": 1.877}, "bond_angles_degrees": [105, 120, 125], "iao_charge": -0.88, "O 1s shift, eV": {"HSE06": -0.48, "r²SCAN": -0.48, "PBEsol": -0.45}, "parts_of_PBEsol's_shift_eV": {"initial_state": -0.39, "final_state": -0.06}}, {"atom": "O255", "place": "4.0 Å into the amorphous Al₂O₃ from interface 2", "bonds_angstrom": {"Al191": 1.771, "Al175": 1.785, "Al161": 1.973}, "bond_angles_degrees": [116, 118, 124], "iao_charge": -0.88, "O 1s shift, eV": {"HSE06": 0.55, "r²SCAN": 0.54, "PBEsol": 0.51}, "parts_of_PBEsol's_shift_eV": {"initial_state": 0.53, "final_state": -0.02}}, {"atom": "O208", "place": "1.4 Å into the amorphous Al₂O₃ from interface 2", "bonds_angstrom": {"Al181": 1.775, "Al185": 1.782, "Al166": 1.825}, "bond_angles_degrees": [106, 122, 131], "iao_charge": -0.91, "O 1s shift, eV": {"HSE06": 0.78, "r²SCAN": 0.76, "PBEsol": 0.69}, "parts_of_PBEsol's_shift_eV": {"initial_state": 0.66, "final_state": 0.03}}, {"atom": "O252", "place": "0.3 Å into the amorphous Al₂O₃ from interface 2", "bonds_angstrom": {"Al170": 1.757, "Al155": 1.837, "Zn51": 2.034}, "bond_angles_degrees": [93, 110, 143], "iao_charge": -0.98, "O 1s shift, eV": {"HSE06": -0.29, "r²SCAN": -0.32, "PBEsol": -0.34}, "parts_of_PBEsol's_shift_eV": {"initial_state": 0.25, "final_state": -0.59}}, {"atom": "O114", "place": "0.2 Å into the amorphous InGaZnO₄ from interface 2", "bonds_angstrom": {"Al181": 1.745, "Zn46": 1.934, "In28": 2.046}, "bond_angles_degrees": [113, 122, 123], "iao_charge": -0.98, "O 1s shift, eV": {"HSE06": 0.76, "r²SCAN": 0.76, "PBEsol": 0.72}, "parts_of_PBEsol's_shift_eV": {"initial_state": 0.05, "final_state": 0.67}}, {"atom": "O257", "place": "1.3 Å into the amorphous InGaZnO₄ from interface 2", "bonds_angstrom": {"Ga5": 1.866, "In27": 2.07, "In32": 2.147}, "bond_angles_degrees": [99, 121, 125], "iao_charge": -0.83, "O 1s shift, eV": {"HSE06": -0.13, "r²SCAN": -0.12, "PBEsol": -0.13}, "parts_of_PBEsol's_shift_eV": {"initial_state": -0.37, "final_state": 0.24}}, {"atom": "O63", "place": "3.5 Å into the amorphous InGaZnO₄ from interface 2", "bonds_angstrom": {"Ga15": 1.924, "Ga20": 1.926, "Zn49": 1.972, "Zn52": 2.009}, "iao_charge": -1.0, "O 1s shift, eV": {"HSE06": 1.42, "r²SCAN": 1.39, "PBEsol": 1.32}, "parts_of_PBEsol's_shift_eV": {"initial_state": 1.04, "final_state": 0.28}}, {"atom": "O68", "place": "6.7 Å into the amorphous InGaZnO₄ from interface 2", "bonds_angstrom": {"Ga1": 1.862, "Zn52": 1.951, "In37": 2.216, "Zn60": 2.297}, "iao_charge": -0.97, "O 1s shift, eV": {"HSE06": 1.04, "r²SCAN": 0.99, "PBEsol": 0.93}, "parts_of_PBEsol's_shift_eV": {"initial_state": 0.92, "final_state": 0.01}}], "agreement_of_the_functionals_on_those_shifts": {"margin": 0.1, "all methods": {"on_each_atom's_sign": {"agree": 16, "disagree": 0, "too_close_to_tell": 4}, "on_each_pair's_order": {"agree": 172, "disagree": 0, "too_close_to_tell": 18}}, "r²SCAN against HSE06": {"on_each_atom's_sign": {"agree": 16, "disagree": 0, "too_close_to_tell": 4}, "on_each_pair's_order": {"agree": 174, "disagree": 0, "too_close_to_tell": 16}, "mean_difference": 0.0005, "mean_absolute_difference_as_percent_of_the_mean_size": 3.7, "mean_absolute_difference_in_changes_between_atoms_as_percent_of_their_mean_size": 4.0}, "PBEsol against HSE06": {"on_each_atom's_sign": {"agree": 17, "disagree": 0, "too_close_to_tell": 3}, "on_each_pair's_order": {"agree": 172, "disagree": 0, "too_close_to_tell": 18}, "mean_difference": -0.007, "mean_absolute_difference_as_percent_of_the_mean_size": 9.4, "mean_absolute_difference_in_changes_between_atoms_as_percent_of_their_mean_size": 9.4}}, "PBEsol's initial-state shifts of all the O atoms, with no hole": [{"layer": "amorphous InGaZnO₄", "bonded_to": "two Ga and one Al", "atoms": 4, "mean_eV": -0.51, "range_eV": [-0.91, -0.11]}, {"layer": "amorphous InGaZnO₄", "bonded_to": "one Al, one Ga and one In", "atoms": 3, "mean_eV": -0.52, "range_eV": [-0.62, -0.46]}, {"layer": "amorphous InGaZnO₄", "bonded_to": "one Al, one Ga and one Zn", "atoms": 3, "mean_eV": -0.39, "range_eV": [-0.7, -0.16]}, {"layer": "amorphous InGaZnO₄", "bonded_to": "two In and one Al", "atoms": 2, "mean_eV": -1.06, "range_eV": [-1.48, -0.64]}, {"layer": "amorphous InGaZnO₄", "bonded_to": "two In, one Al and one Zn", "atoms": 1, "mean_eV": -0.43}, {"layer": "amorphous InGaZnO₄", "bonded_to": "one Al, one In and one Zn", "atoms": 2, "mean_eV": -0.52, "range_eV": [-1.09, 0.05]}, {"layer": "amorphous InGaZnO₄", "bonded_to": "three Ga", "atoms": 1, "mean_eV": 0.19}, {"layer": "amorphous InGaZnO₄", "bonded_to": "three Ga and one Zn", "atoms": 1, "mean_eV": 0.66}, {"layer": "amorphous InGaZnO₄", "bonded_to": "two Ga and one In", "atoms": 2, "mean_eV": 0.51, "range_eV": [0.48, 0.55]}, {"layer": "amorphous InGaZnO₄", "bonded_to": "two Ga, one In and one Zn", "atoms": 4, "mean_eV": 0.01, "range_eV": [-0.16, 0.24]}, {"layer": "amorphous InGaZnO₄", "bonded_to": "two Ga and one Zn", "atoms": 5, "mean_eV": -0.08, "range_eV": [-0.21, 0.04]}, {"layer": "amorphous InGaZnO₄", "bonded_to": "two Ga and two Zn", "atoms": 4, "mean_eV": 0.27, "range_eV": [-0.27, 1.04]}, {"layer": "amorphous InGaZnO₄", "bonded_to": "two In and one Ga", "atoms": 5, "mean_eV": -0.4, "range_eV": [-0.69, 0.11]}, {"layer": "amorphous InGaZnO₄", "bonded_to": "two In, one Ga and one Zn", "atoms": 7, "mean_eV": 0.1, "range_eV": [-0.3, 0.53]}, {"layer": "amorphous InGaZnO₄", "bonded_to": "one Ga, one In and one Zn", "atoms": 8, "mean_eV": -0.33, "range_eV": [-0.89, -0.02]}, {"layer": "amorphous InGaZnO₄", "bonded_to": "two Zn, one Ga and one In", "atoms": 8, "mean_eV": 0.35, "range_eV": [-0.2, 0.92]}, {"layer": "amorphous InGaZnO₄", "bonded_to": "two Zn and one Ga", "atoms": 2, "mean_eV": -0.26, "range_eV": [-0.56, 0.04]}, {"layer": "amorphous InGaZnO₄", "bonded_to": "three In", "atoms": 4, "mean_eV": -0.26, "range_eV": [-0.45, -0.08]}, {"layer": "amorphous InGaZnO₄", "bonded_to": "four In", "atoms": 1, "mean_eV": 0.03}, {"layer": "amorphous InGaZnO₄", "bonded_to": "three In and one Zn", "atoms": 4, "mean_eV": -0.04, "range_eV": [-0.23, 0.08]}, {"layer": "amorphous InGaZnO₄", "bonded_to": "two In and one Zn", "atoms": 2, "mean_eV": -0.27, "range_eV": [-0.29, -0.25]}, {"layer": "amorphous InGaZnO₄", "bonded_to": "two In and two Zn", "atoms": 5, "mean_eV": -0.12, "range_eV": [-0.25, 0.09]}, {"layer": "amorphous InGaZnO₄", "bonded_to": "two Zn and one In", "atoms": 1, "mean_eV": 0.01}, {"layer": "amorphous Al₂O₃", "bonded_to": "two Al", "atoms": 1, "mean_eV": -0.81}, {"layer": "amorphous Al₂O₃", "bonded_to": "three Al", "atoms": 50, "mean_eV": 0.04, "range_eV": [-1.01, 0.8]}, {"layer": "amorphous Al₂O₃", "bonded_to": "four Al", "atoms": 10, "mean_eV": 0.25, "range_eV": [-0.13, 1.08]}, {"layer": "amorphous Al₂O₃", "bonded_to": "three Al and one Ga", "atoms": 2, "mean_eV": 1.12, "range_eV": [0.89, 1.36]}, {"layer": "amorphous Al₂O₃", "bonded_to": "three Al and one In", "atoms": 1, "mean_eV": -0.06}, {"layer": "amorphous Al₂O₃", "bonded_to": "three Al and one Zn", "atoms": 1, "mean_eV": 0.23}, {"layer": "amorphous Al₂O₃", "bonded_to": "two Al and one Ga", "atoms": 3, "mean_eV": 0.01, "range_eV": [-0.46, 0.74]}, {"layer": "amorphous Al₂O₃", "bonded_to": "two Al and two Ga", "atoms": 1, "mean_eV": 1.2}, {"layer": "amorphous Al₂O₃", "bonded_to": "two Al, one Ga and one Zn", "atoms": 1, "mean_eV": 0.83}, {"layer": "amorphous Al₂O₃", "bonded_to": "two Al and one In", "atoms": 4, "mean_eV": 0.03, "range_eV": [-0.35, 0.23]}, {"layer": "amorphous Al₂O₃", "bonded_to": "two Al and two In", "atoms": 1, "mean_eV": 0.72}, {"layer": "amorphous Al₂O₃", "bonded_to": "two Al, one In and one Zn", "atoms": 1, "mean_eV": 0.88}, {"layer": "amorphous Al₂O₃", "bonded_to": "two Al and one Zn", "atoms": 2, "mean_eV": 0.14, "range_eV": [0.03, 0.25]}, {"layer": "amorphous Al₂O₃", "bonded_to": "two Al and two Zn", "atoms": 1, "mean_eV": 0.91}], "median minutes for one hole on 32 CPUs, with each functional starting from the last one's orbitals": {"PBEsol": 7.3, "r²SCAN": 5.9, "HSE06": 58.3}, "run_times": ["single points of the ground state in VASP, in PBEsol, then r²SCAN, then HSE06 (270 atoms): 6,063 s on 32 vCPUs (AMD EPYC).", "single points with a core hole in VASP, in PBEsol, then r²SCAN, then HSE06, 20 runs (270 atoms): 3,202 to 6,198 s each on 32 vCPUs (AMD EPYC, Intel Xeon)."]}